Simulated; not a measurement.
{"formula": "Al2S3", "space_group": "I4_1/amd", "property": "lattice thermal conductivity", "of": {"temperature_K": 300}, "method": {"name": "the phonons' Boltzmann equation with three-phonon, four-phonon and isotope scattering, and wave-like tunnelling between branches, on forces from r²SCAN", "program": "The DFT code, phono3py 4.13 and FourPhonon 1.3, with our own scripts for the force constants", "known_error": "In our test of r²SCAN near 300 K on 44 crystals that are bonded in three dimensions, it lay typically 13% above single crystals' measured values and 50% above polycrystals', and one in ten was off by a factor of 2."}, "notes": ["The conductivity is a mean over directions, for the perfect lattice as it is at 0 K, whether or not that survives to this temperature.", "The force constants were fitted to the forces in 36 randomly displaced supercells, with Born charges found by perturbation theory with r²SCAN.", "The strongest bonds set the cubic forces' share, which says little of a loosely held atom.", "The carriers' medians are weighted by the heat that each mode carries, and that of the free path needn't be the product of the other two. These medians follow whichever modes still carry the heat, so more scattering can raise them.", "Branches are counted from the lowest at each wavevector.", "The phonons' mesh has 150 wavevectors, and a listed mode's share of the heat is that of all its equivalent wavevectors together. The modes nearest Γ also stand for the longer waves that the mesh misses, so their shares, and those of the lowest frequencies, depend on the mesh.", "Tunnelling between branches is in the conductivity, and is left out of the shares of the heat and of the medians.", "The grains' walls are taken to scatter every phonon. The values by axis within one grain have the bulk crystal's tunnelling.", "An element's sites are numbered in the order in which the structure lists them.", "Wavevectors q are in the reciprocal axes of the conventional cell.", "The remaining notes are on the crystal's structure and ground state.", "The gap in r²SCAN is typically 20 to 30% too narrow, by our tests."], "structure": {"origin_choice": 2, "cell": {"a": 7.049, "c": 29.966}, "sites": [["Al", "8c", 0, 0, 0], ["Al", "8e", 0, 0.25, 0.2047], ["Al", "16h", 0, 0.0204, 0.6683], ["S", "16h", 0, 0.0072, 0.7496], ["S", "16h", 0, 0.013, 0.078], ["S", "16h", 0, 0.0192, 0.4131]], "relaxed_in": "r²SCAN", "starting_structure": "a calculated one from the Materials Project"}, "values": {"conductivity_W_per_m_K": 6.1, "conductivity_by_axis_W_per_m_K": {"a": 6.2, "b": 6.2, "c": 5.8}, "isotopically_pure_conductivity_W_per_m_K": 6.1, "conductivity_in_100_nm_grains_W_per_m_K": 3.6, "conductivity_by_axis_within_one_100_nm_grain_W_per_m_K": {"a": 3.9, "b": 3.9, "c": 3.1}, "frequency_below_which_heat_is_carried_in_100_nm_grains_cm-1": {"50%": 81, "90%": 218}, "percent_of_heat_by_the_lowest_three_branches_in_100_nm_grains": 52, "lattice_thermal_diffusivity_mm2_per_s": 3.2, "isochoric_heat_capacity_MJ_per_m3_K": 1.9, "heat_carriers": {"median_free_path_nm": 70, "median_speed_km_per_s": 4.1, "median_lifetime_ps": 14, "percent_of_heat_capacity_that_carries_half_the_heat": 0.47}, "frequency_below_which_heat_is_carried_cm-1": {"50%": 64, "90%": 173}, "percent_of_heat_by_frequency_cm-1": {"0 to 25": 12, "25 to 50": 26, "50 to 75": 21, "75 to 100": 22, "100 to 125": 5, "125 to 150": 3, "150 to 175": 2, "175 to 200": 2, "200 to 225": 2, "225 to 250": 1, "over 250": 4}, "percent_of_heat_by_branch": {"1": 19, "2": 29, "3": 21, "4": 7, "5": 7, "6": 2, "7 to 120": 16}, "modes_that_carry_the_most_heat": [{"branch": 2, "at": "q = (1/5, 0, 1/3)", "equivalent_wavevectors": 8, "frequency_cm-1": 43, "speed_km_per_s": 4.7, "lifetime_ps": 31, "percent_of_heat": 7.4}, {"branch": 2, "at": "q = (1/5, 0, 0)", "equivalent_wavevectors": 4, "frequency_cm-1": 46, "speed_km_per_s": 4.8, "lifetime_ps": 46, "percent_of_heat": 6.8}, {"branch": 3, "at": "q = (1/5, 0, 1/3)", "equivalent_wavevectors": 8, "frequency_cm-1": 76, "speed_km_per_s": 6.1, "lifetime_ps": 13, "percent_of_heat": 5.2}, {"branch": 3, "at": "q = (1/5, 0, 0)", "equivalent_wavevectors": 4, "frequency_cm-1": 70, "speed_km_per_s": 6.7, "lifetime_ps": 14, "percent_of_heat": 4.1}, {"branch": 1, "at": "q = (0, 0, 1/3)", "equivalent_wavevectors": 2, "frequency_cm-1": 18, "speed_km_per_s": 4.7, "lifetime_ps": 210, "percent_of_heat": 3.9}, {"branch": 2, "at": "q = (0, 0, 1/3)", "equivalent_wavevectors": 2, "frequency_cm-1": 18, "speed_km_per_s": 4.7, "lifetime_ps": 210, "percent_of_heat": 3.9}, {"branch": 3, "at": "q = (0, 0, 1/3)", "equivalent_wavevectors": 2, "frequency_cm-1": 24, "speed_km_per_s": 6.5, "lifetime_ps": 110, "percent_of_heat": 3.7}, {"branch": 2, "at": "q = (1/5, 1/5, 1/3)", "equivalent_wavevectors": 8, "frequency_cm-1": 65, "speed_km_per_s": 4.0, "lifetime_ps": 26, "percent_of_heat": 3.5}], "heat_capacity_weighted_anharmonic_linewidth_percent_of_frequency": 1.5, "cubic_forces_at_classical_thermal_displacements_percent_of_harmonic": 16, "four_phonon_percent_of_heat_carrying_phonons_scattering": 3, "tunnelling_percent_of_conductivity": 10}, "ground_state": {"method": "r²SCAN", "program": "dft", "energy_above_hull_meV_per_atom": 0, "magnetic_order": "none"}, "notes_on_the_results": {"notes": ["The conductivity would be 3% higher without four-phonon scattering, and 2% higher in the relaxation-time approximation.", "Our own correction for the longest sound waves, which phono3py's mesh samples poorly, gives 7% of the conductivity.", "Tunnelling isn't calculated again for the mean values without four-phonon scattering, with one isotope of each element and in grains, but is held at 0.61 W/(m K).", "By the fitted force constants, the lowest optical mode at Γ is 83 cm⁻¹, moving the atoms mostly perpendicular to c, with 60% of its kinetic energy on S (32% on S1 and 21% on S2) and 40% on Al (19% on Al1 and 13% on Al3); and the lowest mode of the waves that double the cell, at the zone-boundary point q = (0, 0, 1), is 50 cm⁻¹, moving the atoms mostly perpendicular to c, with 63% of its kinetic energy on S (22% on S3 and 21% on S1) and 37% on Al (17% on Al3 and 11% on Al2).", "A separate calculation of its harmonic spectrum, by frozen waves, found no imaginary mode at its own wavevectors."]}, "run_times": {"this_property": ["Drawing of randomly displaced supercells: 3 s on 4 vCPUs (Intel Xeon).", "r²SCAN single point, 40 runs: from 9 s (120 atoms, 2 k-points) to 82 s (120 atoms, 12 k-points) on 16 vCPUs (AMD EPYC), summing to 18 min.", "r²SCAN DFPT permittivity and Born charges with their ground state (40 atoms, 25 k-points, further k-points of its own for the field's response): 43 s on 16 vCPUs (AMD EPYC).", "phono3py and FourPhonon, phonon Boltzmann transport with three-phonon scattering and randomly sampled four-phonon processes, after a fit of force constants to given forces (40 atoms, 150 three-phonon q-points): 6.5 min on 16 vCPUs (AMD EPYC).", "Together these used 6.7 vCPU-hours."]}}